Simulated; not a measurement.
{"formula": "YScMg2", "space_group": "P4/mmm", "property": "relaxed structure and formation energy", "method": {"name": "r²SCAN", "program": "dft", "known_error": "On alloys and other crystals with few anions or none in our tests, it missed measured formation enthalpies by 0.05 eV per atom and volumes by 1.5% on average. Its competing phases and elements may have used any of our builds. Put on one zero, their energies agreed within 0.13 meV per atom in nine of ten, but about one magnetic run in fifty ended in another state."}, "notes": ["A learned potential took the relaxation's first steps, and DFT finished it. No distortion of lower symmetry was looked for, except any that an order of spins or orbitals brings, so the crystal may be unstable against one.", "The hull is built from a list of measured and predicted phases of these elements, in the same method. Most of those were relaxed by a learned potential and then loosely by DFT, which in a few left the potential's cell as it was.", "In our tests the cohesive energies of 22 transition metals missed by 0.4 eV per atom on average, and a compound carries its elements' errors in proportion.", "The states at the Fermi level are averaged over about 0.1 eV.", "The formation energy is relative to hcp Y (ferromagnetic in r²SCAN, unlike the real metal; the moments lower that metal by about 40 meV per Y atom), hcp Sc (ferromagnetic in r²SCAN, unlike the real metal; the moments lower that metal by about 40 meV per Sc atom) and hcp Mg."], "caution": "Some of these results are doubtful; see the notes after them.", "structure": {"cell": {"a": 3.7, "c": 7.458}, "sites": [["Y", "1a", 0, 0, 0], ["Sc", "1b", 0, 0, 0.5], ["Mg", "2h", 0.5, 0.5, 0.2699]], "relaxed_in": "r²SCAN", "before_relaxation": {"source": "a calculated one from the Alexandria database", "space_group": "P4/mmm", "cell": {"a": 3.688, "c": 7.469}, "sites": [["Y", "1a", 0, 0, 0], ["Sc", "1b", 0, 0, 0.5], ["Mg", "2h", 0.5, 0.5, 0.2696]]}}, "values": {"formation_energy_eV_per_atom": -0.069, "energy_above_hull_meV_per_atom": 12, "cohesive_energy_eV_per_atom": 2.96, "band_gap_eV": 0.0, "states_at_fermi_level_per_eV_per_atom": 0.99, "unenhanced_sommerfeld_coefficient_mJ_per_K2_per_mol_of_atoms": 2.33, "density_g_per_cm3": 2.97, "volume_Å3_per_atom": 25.52, "magnetic_order": "ferromagnetic", "kind_of_order_is_decided_in_this_method": false, "net_moment_μB_per_formula_unit": 0.25, "dimensions_of_bonding": 3, "is_polar": false, "nearest_neighbours_Å": {"Sc–Mg": 3.13, "Y–Mg": 3.3}, "neighbours": {"Y": "8 Mg at 3.30 Å, 4 Y at 3.70 Å and 2 Sc at 3.73 Å", "Sc": "8 Mg at 3.13 Å, 4 Sc at 3.70 Å and 2 Y at 3.73 Å", "Mg": "4 Sc at 3.13 Å, 4 Y at 3.30 Å and 5 Mg (1 at 3.43 and 4 at 3.70 Å)"}, "lowest_mixture_of_other_formulas": [{"formula": "YMg2", "space_group": "P6_3/mmc", "share_of_atoms": 0.75, "formation_energy_eV_per_atom": -0.108, "structure_is_from": "the Materials Project"}, {"formula": "Sc", "share_of_atoms": 0.25}], "energy_above_that_mixture_meV_per_atom": 12}, "notes_on_the_results": {"notes": ["Another structure of this formula, one from the Materials Project in space group Fm-3m, is level with the crystal, and has nearly the same volume.", "The magnetic order is undecided, since the lowest states are too close to rank with confidence. DFT often gives a metal weak moments that the real one lacks, so this one's may not be real."]}, "run_times": {"relaxation_and_ground_state": ["The learned potential PET-MAD, first guess at the structure, which DFT may not use (4 atoms): 18 s on 4 vCPUs (AMD EPYC).", "r²SCAN single point, 12 runs: from 6 s (4 atoms, 432 k-points, light settings) to 41 s (8 atoms, 216 k-points, spin-polarised, light settings) on 4 vCPUs (AMD EPYC), summing to 3.3 min.", "r²SCAN single point (8 atoms, 1,200 k-points, spin-polarised): 45 s on 16 vCPUs (AMD EPYC).", "r²SCAN relaxation (4 atoms, 384 k-points, spin-polarised, 5 steps): 59 s on 4 vCPUs (AMD EPYC).", "r²SCAN relaxation, 4 runs: from 12 s (4 atoms, 2,400 k-points, 5 steps) to 2.6 min (4 atoms, 2,400 k-points, spin-polarised, 18 steps) on 16 vCPUs (AMD EPYC), summing to 5.3 min.", "r²SCAN single point with band energies (4 atoms, 2,400 k-points, bands at 205 k-points, spin-polarised): 21 s on 16 vCPUs (AMD EPYC).", "Together these used 2.0 vCPU-hours."]}}